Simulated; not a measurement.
{"series": "Ions by the loss of Cp from MCpF2, in the gas", "what_changes": "the central atom, M", "about": "These values are gathered from the members' own records, and the series may have further members that aren't given here. A pair of members is compared in the methods that have both. The methods disagree on it if two put it in opposite orders, each by more than any stated margin, and it's otherwise too close to tell if one is within that margin. Signs are counted likewise. A percentage is null where the mean size is within the margin. Agreement between methods doesn't show that they're right.", "quantities": [{"quantity": "the threshold at 0 K of dissociative attachment, with the electron on what is lost, in eV", "methods_and_checks": ["A threshold is the least energy that an electron has to bring for the parts at rest, with no barrier or resonance calculated, and a negative one means that the step gives out energy. Single points in PySCF, in a triple-zeta basis with diffuse functions (quadruple zeta for CCSD(T)), on ωB97X-D3(BJ) structures, with a shared spin–orbit shift and, unless the value is vertical, zero-point energy. A member may never have been made. Each ion has the lowest form that any start reached. Other isomers weren't searched for, and may lie lower. Thresholds of attachment aren't checked against measurements."], "members": [{"member": "e⁻ + TiCpF2 → TiF2 + Cp⁻", "ωB97M-V": 2.33, "PBE0-D3(BJ)": 2.36, "r²SCAN-D4": 2.42, "B2GP-PLYP-D3(BJ)": 2.37, "CCSD(T)": 2.57}, {"member": "e⁻ + ZrCpF2 → ZrF2 + Cp⁻", "note": "The singlet of ZrF2 lies too close to its triplet to be sure of its spin.", "ωB97M-V": 2.91, "PBE0-D3(BJ)": 2.85, "r²SCAN-D4": 2.78, "B2GP-PLYP-D3(BJ)": 2.97, "CCSD(T)": 2.95}, {"member": "e⁻ + HfCpF2 → HfF2 + Cp⁻", "ωB97M-V": 2.46, "PBE0-D3(BJ)": 2.71, "r²SCAN-D4": 2.74, "B2GP-PLYP-D3(BJ)": 2.6, "CCSD(T)": 2.38}, {"member": "e⁻ + MoCpF2 → MoF2 + Cp⁻", "note": "The methods disagree on the spin of MoCpF2: the doublet is lower in ωB97M-V, by up to 0.04 eV. The relaxed MoCpF2 is taken as the quartet in every method. ", "ωB97M-V": 1.79, "PBE0-D3(BJ)": 1.8, "r²SCAN-D4": 1.76, "B2GP-PLYP-D3(BJ)": 1.86, "CCSD(T)": 1.86}, {"member": "e⁻ + SiCpF2 → SiF2 + Cp⁻", "ωB97M-V": -0.96, "PBE0-D3(BJ)": -0.56, "r²SCAN-D4": -0.49, "B2GP-PLYP-D3(BJ)": -0.74, "CCSD(T)": -0.79}], "agreement": {"margin": 0.05, "all methods": {"on_each_member's_sign": {"agree": 5, "disagree": 0}, "on_each_pair's_order": {"agree": 8, "disagree": 1, "too_close_to_tell": 1}}, "PBE0-D3(BJ) against ωB97M-V": {"on_each_member's_sign": {"agree": 5, "disagree": 0}, "on_each_pair's_order": {"agree": 10, "disagree": 0}, "mean_difference": 0.126, "mean_absolute_difference_as_percent_of_the_mean_size": 7.2, "mean_absolute_difference_in_changes_between_members_as_percent_of_their_mean_size": 13.8}, "r²SCAN-D4 against ωB97M-V": {"on_each_member's_sign": {"agree": 5, "disagree": 0}, "on_each_pair's_order": {"agree": 9, "disagree": 0, "too_close_to_tell": 1}, "mean_difference": 0.136, "mean_absolute_difference_as_percent_of_the_mean_size": 9.6, "mean_absolute_difference_in_changes_between_members_as_percent_of_their_mean_size": 18.0}, "B2GP-PLYP-D3(BJ) against ωB97M-V": {"on_each_member's_sign": {"agree": 5, "disagree": 0}, "on_each_pair's_order": {"agree": 10, "disagree": 0}, "mean_difference": 0.106, "mean_absolute_difference_as_percent_of_the_mean_size": 5.1, "mean_absolute_difference_in_changes_between_members_as_percent_of_their_mean_size": 5.2}, "CCSD(T) against ωB97M-V": {"on_each_member's_sign": {"agree": 5, "disagree": 0}, "on_each_pair's_order": {"agree": 9, "disagree": 1}, "mean_difference": 0.088, "mean_absolute_difference_as_percent_of_the_mean_size": 5.7, "mean_absolute_difference_in_changes_between_members_as_percent_of_their_mean_size": 9.2}}}, {"quantity": "the threshold at 0 K of dissociative ionisation, in eV", "methods_and_checks": ["A threshold is the least energy that an electron has to bring for the parts at rest, with no barrier or resonance calculated, and a negative one means that the step gives out energy. Single points in PySCF, in a triple-zeta basis with diffuse functions (quadruple zeta for CCSD(T)), on ωB97X-D3(BJ) structures, with a shared spin–orbit shift and, unless the value is vertical, zero-point energy. A member may never have been made. Each ion has the lowest form that any start reached. Other isomers weren't searched for, and may lie lower. The check that follows covers only the members that are marked as within it. On 16 measured thresholds of dissociative ionisation (of halomethanes, three hydrides and three carbonyls), ωB97M-V is off by a mean of 0.25 eV (2.1%), which passes the limit of 3% that was set beforehand, as do its trends."], "members": [{"member": "e⁻ + TiCpF2 → TiF2⁺ + Cp + 2 e⁻", "ωB97M-V": 11.96, "PBE0-D3(BJ)": 11.98, "r²SCAN-D4": 11.98, "B2GP-PLYP-D3(BJ)": 12.1, "CCSD(T)": 12.26}, {"member": "e⁻ + HfCpF2 → HfF2⁺ + Cp + 2 e⁻", "ωB97M-V": 12.03, "PBE0-D3(BJ)": 11.96, "r²SCAN-D4": 11.91, "B2GP-PLYP-D3(BJ)": 12.12, "CCSD(T)": 12.05}, {"member": "e⁻ + MoCpF2 → MoF2⁺ + Cp + 2 e⁻", "note": "The methods disagree on the spin of MoCpF2: the doublet is lower in ωB97M-V, by up to 0.04 eV. The relaxed MoCpF2 is taken as the quartet in every method. ", "ωB97M-V": 12.24, "PBE0-D3(BJ)": 12.31, "r²SCAN-D4": 12.34, "B2GP-PLYP-D3(BJ)": 12.45, "CCSD(T)": 12.51}, {"member": "e⁻ + SiCpF2 → SiF2⁺ + Cp + 2 e⁻", "ωB97M-V": 11.61, "PBE0-D3(BJ)": 11.78, "r²SCAN-D4": 11.64, "B2GP-PLYP-D3(BJ)": 11.73, "CCSD(T)": 11.79}], "agreement": {"margin": 0.05, "all methods": {"on_each_member's_sign": {"agree": 4, "disagree": 0}, "on_each_pair's_order": {"agree": 5, "disagree": 1}}, "PBE0-D3(BJ) against ωB97M-V": {"on_each_member's_sign": {"agree": 4, "disagree": 0}, "on_each_pair's_order": {"agree": 5, "disagree": 0, "too_close_to_tell": 1}, "mean_difference": 0.0475, "mean_absolute_difference_as_percent_of_the_mean_size": 0.7, "mean_absolute_difference_in_changes_between_members_as_percent_of_their_mean_size": 39.3}, "r²SCAN-D4 against ωB97M-V": {"on_each_member's_sign": {"agree": 4, "disagree": 0}, "on_each_pair's_order": {"agree": 5, "disagree": 1}, "mean_difference": 0.0075, "mean_absolute_difference_as_percent_of_the_mean_size": 0.6, "mean_absolute_difference_in_changes_between_members_as_percent_of_their_mean_size": 34.2}, "B2GP-PLYP-D3(BJ) against ωB97M-V": {"on_each_member's_sign": {"agree": 4, "disagree": 0}, "on_each_pair's_order": {"agree": 5, "disagree": 0, "too_close_to_tell": 1}, "mean_difference": 0.14, "mean_absolute_difference_as_percent_of_the_mean_size": 1.2, "mean_absolute_difference_in_changes_between_members_as_percent_of_their_mean_size": 19.4}, "CCSD(T) against ωB97M-V": {"on_each_member's_sign": {"agree": 4, "disagree": 0}, "on_each_pair's_order": {"agree": 5, "disagree": 1}, "mean_difference": 0.192, "mean_absolute_difference_as_percent_of_the_mean_size": 1.6, "mean_absolute_difference_in_changes_between_members_as_percent_of_their_mean_size": 47.4}}}, {"quantity": "the threshold at 0 K of dissociative attachment, with the electron on what remains, in eV", "methods_and_checks": ["A threshold is the least energy that an electron has to bring for the parts at rest, with no barrier or resonance calculated, and a negative one means that the step gives out energy. Single points in PySCF, in a triple-zeta basis with diffuse functions (quadruple zeta for CCSD(T)), on ωB97X-D3(BJ) structures, with a shared spin–orbit shift and, unless the value is vertical, zero-point energy. A member may never have been made. Each ion has the lowest form that any start reached. Other isomers weren't searched for, and may lie lower. Thresholds of attachment aren't checked against measurements."], "members": [{"member": "e⁻ + TiCpF2 → TiF2⁻ + Cp", "ωB97M-V": 3.04, "PBE0-D3(BJ)": 3.24, "r²SCAN-D4": 3.28, "B2GP-PLYP-D3(BJ)": 3.22, "CCSD(T)": 3.28}, {"member": "e⁻ + HfCpF2 → HfF2⁻ + Cp", "ωB97M-V": 3.45, "PBE0-D3(BJ)": 3.53, "r²SCAN-D4": 3.57, "B2GP-PLYP-D3(BJ)": 3.61, "CCSD(T)": 3.42}, {"member": "e⁻ + MoCpF2 → MoF2⁻ + Cp", "note": "The methods disagree on the spin of MoCpF2: the doublet is lower in ωB97M-V, by up to 0.04 eV. The relaxed MoCpF2 is taken as the quartet in every method. Its own record has more doubts.", "ωB97M-V": 2.28, "PBE0-D3(BJ)": 2.15, "r²SCAN-D4": 2.12, "B2GP-PLYP-D3(BJ)": 2.33, "CCSD(T)": 2.24}, {"member": "e⁻ + SiCpF2 → SiF2⁻ + Cp", "ωB97M-V": 0.62, "PBE0-D3(BJ)": 0.71, "r²SCAN-D4": 0.7, "B2GP-PLYP-D3(BJ)": 0.83, "CCSD(T)": 0.77}], "agreement": {"margin": 0.05, "all methods": {"on_each_member's_sign": {"agree": 4, "disagree": 0}, "on_each_pair's_order": {"agree": 6, "disagree": 0}}, "PBE0-D3(BJ) against ωB97M-V": {"on_each_member's_sign": {"agree": 4, "disagree": 0}, "on_each_pair's_order": {"agree": 6, "disagree": 0}, "mean_difference": 0.06, "mean_absolute_difference_as_percent_of_the_mean_size": 5.3, "mean_absolute_difference_in_changes_between_members_as_percent_of_their_mean_size": 10.8}, "r²SCAN-D4 against ωB97M-V": {"on_each_member's_sign": {"agree": 4, "disagree": 0}, "on_each_pair's_order": {"agree": 6, "disagree": 0}, "mean_difference": 0.07, "mean_absolute_difference_as_percent_of_the_mean_size": 6.4, "mean_absolute_difference_in_changes_between_members_as_percent_of_their_mean_size": 13.4}, "B2GP-PLYP-D3(BJ) against ωB97M-V": {"on_each_member's_sign": {"agree": 4, "disagree": 0}, "on_each_pair's_order": {"agree": 6, "disagree": 0}, "mean_difference": 0.15, "mean_absolute_difference_as_percent_of_the_mean_size": 6.4, "mean_absolute_difference_in_changes_between_members_as_percent_of_their_mean_size": 5.4}, "CCSD(T) against ωB97M-V": {"on_each_member's_sign": {"agree": 4, "disagree": 0}, "on_each_pair's_order": {"agree": 6, "disagree": 0}, "mean_difference": 0.08, "mean_absolute_difference_as_percent_of_the_mean_size": 4.9, "mean_absolute_difference_in_changes_between_members_as_percent_of_their_mean_size": 11.0}}}]}